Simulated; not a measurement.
{"formula": "LiPaN2", "space_group": "I4_1/amd", "property": "spin–orbit splittings at the band edges", "method": {"name": "r²SCAN with spin–orbit coupling", "program": "dft", "known_error": "In our tests on 11 semiconductors with no atom heavier than tellurium, r²SCAN's split-off energies were typically 5% under the measured ones (in Carrier and Wei, arXiv:cond-mat/0403409), while its gaps are usually too narrow, and its spin splittings have had only one test against measurement (Sakano et al., arXiv:1205.3005)."}, "notes": ["The bands, and so the gap, were made self-consistent with spin–orbit coupling, with no atom moved.", "The crystal has an inversion, which with time reversal keeps every level twofold, so no band's spins are split.", "The remaining notes are on the crystal's structure and ground state.", "Few compounds of Pa have been made, so a missing competing phase is likelier than usual.", "The gap in r²SCAN is typically 20 to 30% too narrow, by our tests.", "With spin–orbit coupling a gap in r²SCAN is usually too narrow, so it needn't be nearer the real one than the gap without."], "structure": {"origin_choice": 2, "cell": {"a": 4.413, "c": 11.441}, "sites": [["Li", "4a", 0, 0.75, 0.125], ["Pa", "4b", 0, 0.25, 0.375], ["N", "8e", 0, 0.25, 0.1682]], "relaxed_in": "r²SCAN", "starting_structure": "a calculated one from the Alexandria database"}, "values": {"r²SCAN_gap_without_the_coupling_eV": 1.98, "r²SCAN_gap_with_the_coupling_eV": 1.52, "valence_top_at": "Γ", "conduction_bottom_at": "Γ", "valence_spin_splitting_meV": 0, "valence_spin_splitting_coefficient_α_eV_Å": 0, "conduction_spin_splitting_meV": 0, "conduction_spin_splitting_coefficient_α_eV_Å": 0}, "ground_state": {"method": "r²SCAN", "program": "dft", "energy_above_hull_meV_per_atom": 0, "magnetic_order": "none"}, "notes_on_the_results": {"notes": ["Without the coupling, neither edge is a threefold level that lies clear of the other bands, so no split-off energy is given."]}, "run_times": {"this_property": ["r²SCAN+SOC single point with band energies (8 atoms, 75 k-points, with a search for the band edges over many further k-points): 6 s on 16 vCPUs (AMD EPYC)."]}}